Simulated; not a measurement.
{"formula": "CoTaTe2", "space_group": "P2_1/c", "property": "orbital make-up of the electronic states", "method": {"name": "r²SCAN+rVV10, with Löwdin's projections of the states", "program": "our DFT code", "known_error": "In our tests on 61 crystals, our DFT code and VASP agreed within 0.05 eV on a centre and 1 point on a share nine times in ten, but another choice of orbitals often changes a share by 10 to 60% of itself, and typically moves a centre by 0.1 eV, or by 0.3 for an early metal's d and 0.7 for a metal's p."}, "notes": ["Our DFT code projects the states on free atoms' orbitals, made orthogonal by Löwdin's method, and our own script averages over energy, so counts and shares are approximate.", "A shell's centre is the mean energy of the middle 80% of its filled states, over all its element's atoms, and its marks are the means around their 10% and 90% points. Its count includes its share of the bonds, so a formally empty shell has one too.", "Energies are from the Fermi level, and states are counted down to −12 eV, or −17 for Ta 5d, Te 5s and Te 5p. A shell may have gaps between its marks, so its centre is a mean and needn't be a level. Weight in a distant band can pull a mark far out, and the centre too.", "Densities of states are of both spins, and are converged to about 5%, except beside narrow peaks and in dips. Those at the Fermi level are averaged over about 0.1 eV, so beside a steep edge they take in its tail.", "The rest of the states lies in shells that aren't named, such as most elements' outer s, or in no orbital, as between the atoms. Most metals' empty p shells aren't projected on, so their neighbours' counts and shares take in part of that weight.", "These states are calculated without spin–orbit coupling, which would split Ta 5d and Te 5p.", "The remaining notes are on the crystal's structure and ground state.", "A real form can lie above another if it is made at high pressure or temperature. DFT can also misrank two forms, as r²SCAN puts rutile above anatase, and hcp Co above bcc.", "r²SCAN+rVV10 can give a metal moments that are too large, or that the real one lacks, and can choose the wrong order."], "caution": "The crystal's structure or ground state is in some doubt; see the notes after the results.", "structure": {"cell": {"a": 8.257, "b": 6.297, "c": 7.77, "beta": 115.24}, "sites": [["Co", "4e", 0.1028, 0.1518, 0.0594], ["Ta", "4e", 0.0154, 0.525, 0.8114], ["Te", "4e", 0.2276, 0.7442, 0.6453], ["Te", "4e", 0.3103, 0.25, 0.9055]], "relaxed_in": "r²SCAN+rVV10", "starting_structure": "a measured one from the Crystallography Open Database"}, "values": {"filled_shells": {"Co 3d": {"electrons_per_atom": 7.9, "centre_eV": -2.06, "lower_mark_eV": -4.0, "upper_mark_eV": -0.5}, "Ta 5d": {"electrons_per_atom": 4.1, "centre_eV": -2.88, "lower_mark_eV": -7.1, "upper_mark_eV": -0.7}, "Te 5s": {"electrons_per_atom": 1.8, "centre_eV": -11.75, "lower_mark_eV": -12.9, "upper_mark_eV": -6.7}, "Te 5p": {"electrons_per_atom": 4.2, "centre_eV": -3.61, "lower_mark_eV": -5.9, "upper_mark_eV": -1.1}}, "states_at_the_fermi_level_per_eV_per_atom": 0.21, "mean_states_per_eV_per_atom_in_ranges_from_the_fermi_level": {"−1.5 to 0 eV": 0.89, "−0.3 to 0 eV": 0.62, "0 to 0.3 eV": 0.27, "0 to 1.5 eV": 0.51}, "shares_at_the_fermi_level_percent": {"Co 3d": 41, "Ta 5d": 28, "Te 5p": 26, "Te 5s": 1, "the rest": 4}, "states_at_the_fermi_level_per_eV_per_atom_of_its_element": {"Co 3d": 0.35, "Ta 5d": 0.23, "Te 5s": 0.003, "Te 5p": 0.11}}, "ground_state": {"method": "r²SCAN+rVV10", "program": "our DFT code", "energy_above_hull_meV_per_atom": 83, "magnetic_order": "antiferromagnetic"}, "notes_on_the_results": {"notes": ["Within 1.5 eV of the Fermi level the density of states, per eV and atom and averaged over about 0.1 eV, is highest (1.34) at −1.45 eV. Within 1.5 eV of the Fermi level it is lowest (0.20) at +0.05 eV.", "The remaining notes are on the crystal's structure and ground state.", "The crystal lies 83 meV per atom above another structure of this formula, one from Alexandria in space group P3m1.", "Against the structure on which the magnetic orders were first compared, the lowest one's relaxation strains the crystal by up to 1.5% and shifts atoms by up to 0.06 Å."]}, "run_times": {"this_property": ["Our DFT code, r²SCAN+rVV10 single point with density of states (16 atoms, 150 k-points, 990-point k-mesh for the density of states, spin-polarised): 7.9 min on 16 vCPUs (AMD EPYC)."]}}